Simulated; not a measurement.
{"formula": "MgCoAl5", "space_group": "P4/mmm", "property": "plasma frequency and Fermi velocity", "method": {"name": "r²SCAN", "program": "The DFT code and BoltzTraP2 26.3.1", "known_error": "In our tests on 28 metals, its plasma frequencies missed the measured ones by 13% in the median and were mostly too high, most of all in the magnets Fe and FeSn, at 1.7 and 2.6 times the measured."}, "notes": ["BoltzTraP2 interpolated the bands from 168 irreducible k-points. The sums over the Fermi surface are at 300 K, without spin–orbit coupling. The plasma frequency is Drude's, unscreened. All electrons are taken to have one mean free path λ, which isn't calculated. Correlations that make electrons heavier are left out.", "The remaining notes are on the crystal's structure and ground state.", "r²SCAN puts the magnetic metals Cr, Fe and Co too low in energy beside many of their compounds, so one that has been made can seem unstable, most of all where that element is among its competing phases."], "values": {"plasma_frequency_eV": 4.8, "rms_fermi_velocity_1e5_m_per_s": 6.22, "resistivity_times_mean_free_path_1e-16_ohm_m2": 14.8, "lowest_plasma_frequency_eV": 4.7, "highest_plasma_frequency_eV": 4.84, "resistivity_times_mean_free_path_along_best_axis_1e-16_ohm_m2": 14.0, "resistivity_times_mean_free_path_along_worst_axis_1e-16_ohm_m2": 15.2}, "structure": {"cell": {"a": 4.118, "c": 6.568}, "sites": [["Mg", "1a", 0, 0, 0], ["Co", "1b", 0, 0, 0.5], ["Al", "1c", 0.5, 0.5, 0], ["Al", "4i", 0, 0.5, 0.3034]], "relaxed_in": "r²SCAN", "starting_structure": "a guess, made by putting other elements into a known structure and scaling its cell"}, "ground_state": {"method": "r²SCAN", "program": "dft", "energy_above_hull_meV_per_atom": 56, "magnetic_order": "none"}, "notes_on_the_results": {"notes": ["The plasma frequency is 4.84 eV in the ab plane and 4.70 along c, with a root mean square of 4.80. On their own k-mesh, these sums have 0.36 states per eV and atom at the Fermi level.", "The resistivity times λ is 15.2 × 10⁻¹⁶ Ω m² in the ab plane and 14.0 along c, with a harmonic mean of 14.8."]}, "run_times": {"this_property": ["r²SCAN single point with band energies, 2 runs (7 atoms, 384 k-points): 7 s (bands at 75 k-points) and 7 s (bands at 168 k-points) on 4 vCPUs (AMD EPYC).", "r²SCAN single point with band energies (7 atoms, 384 k-points, bands at 320 k-points): 6 s on 16 vCPUs (AMD EPYC).", "BoltzTraP2, band interpolation and Boltzmann transport, 2 runs (7 atoms, 6 bands): 10 s (75 irreducible k-points) and 13 s (168 irreducible k-points) on 4 vCPUs (AMD EPYC).", "Together these used 4.1 vCPU-minutes."]}}